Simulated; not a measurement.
{"formula": "WMoSe4", "space_group": "Cmm2", "property": "point defect", "of": {"defect": "Se vacancy", "site": ["Se", "4e", 0, 0.1247, 0.3323]}, "method": {"name": "HSE06 supercell at one k-point, with the atoms held where r²SCAN+rVV10 left them after a search in PBEsol, and corrected for its size", "program": "VASP 6.6.1, with our DFT code for the band gap and the permittivities, and pydefect 0.10.1 for the correction", "known_error": "Seven anion vacancies' levels were 0.5 eV from measured ones on average."}, "notes": ["Charges from +2 to −4 were calculated, in a supercell of 48 atoms whose images lie 10.1 Å apart. There, at one mean-value k-point, away from Γ, VASP relaxed 15 defect structures with PBEsol, and then, with r²SCAN+rVV10, the best at each charge that the defect held. A relaxation stops, often at its first step in the second functional, once it is predicted to gain under 4 meV more in the first or 8 meV in the second, and that gain is counted. One that runs out of steps may have up to 50 meV left. The size correction (after Kumagai and Oba) uses a static permittivity of 6.2 to 15.4 by axis. Of two sites it is on the one that is lowest at a charge of +2, by 0.04 eV in PBEsol. Its other charges were started only there, and on another site its levels may differ."], "caution": "The crystal's structure or ground state is in some doubt; see the notes after the results.", "values": {"host_band_gap_eV": 1.5, "stable_charges": [0, -1], "transition_levels": [{"charges": "0/-1", "above_valence_band_eV": 0.89, "below_conduction_band_eV": 0.61}]}, "structure": {"cell": {"a": 3.311, "b": 13.329, "c": 5.713}, "sites": [["W", "2a", 0, 0, 0], ["Mo", "2b", 0, 0.5, 0.4978], ["Se", "4e", 0, 0.1247, 0.3323], ["Se", "4e", 0, 0.3756, 0.8327]], "relaxed_in": "r²SCAN+rVV10", "starting_structure": "a calculated one from the Open Quantum Materials Database"}, "ground_state": {"method": "r²SCAN+rVV10", "program": "our DFT code", "energy_above_hull_meV_per_atom": 6, "magnetic_order": "none"}, "notes_on_the_results": {"notes": ["VASP then ran HSE06 on three of the defect's structures and on the perfect cell, with the atoms held. Those are the states that were stable in r²SCAN or might become so, and the hybrid hasn't tested any other charge. The valence-band top is the perfect cell's highest level, moved by r²SCAN's step from its k-point to the true top, and the gap of 1.5 eV is HSE06's by our DFT code. These values leave out spin–orbit coupling, which narrows the ground state's gap by 0.04 eV.", "As the Fermi level rises through the gap, the defect's charge goes from 0 to −1. (0/−1) lies 0.89 eV above the valence-band top and 0.61 eV below the conduction-band bottom. No positive state was found to be stable in the gap.", "Counting from the valence-band top, the study from r²SCAN+rVV10's energies, in the same gap, has (0/−1) at 0.93 eV.", "At a charge of 0, its nearest W (at first 2.52 Å away) moves by under 0.05 Å on average, and its 2 nearest Mo (at first 2.53 Å away) move about 0.05 Å inwards. At a charge of −1, with one unpaired electron and 67% of the atoms' spin on two Mo, its nearest W (at first 2.52 Å away) moves about 0.05 Å inwards, and its 2 nearest Mo (at first 2.53 Å away) move about 0.05 Å outwards.", "The remaining notes are on the crystal's structure and ground state.", "Another structure of this formula, one from the Materials Project in space group P-6m2, lies 5 meV per atom below the crystal.", "At its size, the gap in r²SCAN+rVV10 is typically 20 to 40% too narrow, by our tests, and can be under half the real one."]}, "run_times": {"this_property": ["Our DFT code, r²SCAN single point, 2 runs (6 atoms): 8 s (80 k-points) and 12 s (360 k-points) on 4 vCPUs (AMD EPYC).", "Our DFT code, r²SCAN single point with band energies, 4 runs (6 atoms): from 9 s (80 k-points, bands at 10 k-points) to 15 s (80 k-points, bands at 100 k-points) on 4 vCPUs (AMD EPYC), summing to 47 s.", "Our DFT code, HSE06 single point with band energies (6 atoms, 144 k-points, bands at 4 k-points): 81 s on 16 vCPUs (AMD EPYC).", "Our DFT code, r²SCAN DFPT Γ-point phonons, permittivity and Born charges with their ground state (6 atoms, 144 k-points, further k-points of its own for the field's response): 37 s on 16 vCPUs (AMD EPYC).", "pydefect, finite-size charge corrections, 19 runs: 2 to 3 s each on 4 vCPUs, summing to 45 s.", "Its runs, timed or not, include those on the perfect crystal, and the semilocal search for the defect's structures."]}}